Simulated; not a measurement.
{"formula": "EuIrGe2", "space_group": "Cmcm", "property": "plasma frequency and Fermi velocity", "method": {"name": "r²SCAN", "program": "The DFT code and BoltzTraP2 26.3.1", "known_error": "In our tests on 28 metals, its plasma frequencies missed the measured ones by 13% in the median and were mostly too high, most of all in the magnets Fe and FeSn, at 1.7 and 2.6 times the measured."}, "notes": ["BoltzTraP2 interpolated the bands from 3625 irreducible k-points. The sums over the Fermi surface are at 300 K, without spin–orbit coupling. The plasma frequency is Drude's, unscreened. All electrons are taken to have one mean free path λ, which isn't calculated. Correlations that make electrons heavier are left out.", "These are the figures of the magnetic order that is given, and can change much with that order.", "The remaining notes are on the crystal's structure and ground state.", "r²SCAN puts Eu's filled 4f levels too high, which narrows the gap of a compound of divalent Eu or closes it, and its volume can be 5% too small. It also binds trivalent Eu too weakly, by about 0.6 eV for each Eu atom beyond its usual error, in our test against measurement.", "r²SCAN can choose the wrong magnetic order in a metal."], "structure": {"cell": {"a": 4.43, "b": 17.299, "c": 4.281}, "sites": [["Eu", "4c", 0, 0.1068, 0.25], ["Ir", "4c", 0, 0.3199, 0.25], ["Ge", "4c", 0, 0.4588, 0.25], ["Ge", "4c", 0, 0.7518, 0.25]], "relaxed_in": "r²SCAN", "starting_structure": "a calculated one from the Materials Project"}, "values": {"plasma_frequency_eV": 3.45, "rms_fermi_velocity_1e5_m_per_s": 3.61, "resistivity_times_mean_free_path_1e-16_ohm_m2": 16.4, "lowest_plasma_frequency_eV": 2.55, "highest_plasma_frequency_eV": 4.65, "resistivity_times_mean_free_path_along_best_axis_1e-16_ohm_m2": 9.57, "resistivity_times_mean_free_path_along_worst_axis_1e-16_ohm_m2": 26.3}, "ground_state": {"method": "r²SCAN", "program": "dft", "energy_above_hull_meV_per_atom": 0, "magnetic_order": "antiferromagnetic"}, "notes_on_the_results": {"notes": ["The plasma frequency is 4.65 eV along c, 2.76 along a and 2.55 along b, with a root mean square of 3.45. On their own k-mesh, these sums have 0.72 states per eV and atom at the Fermi level.", "The resistivity times λ is 9.57 × 10⁻¹⁶ Ω m² along c, 25.0 along a and 26.3 along b, with a harmonic mean of 16.4."]}, "run_times": {"this_property": ["r²SCAN single point with band energies, 20 runs (16 atoms, 288 k-points, spin-polarised): from 46 s (bands at 77 k-points) to 2.9 min (bands at 428 k-points) on 16 vCPUs (AMD EPYC), summing to 30 min.", "BoltzTraP2, band interpolation and Boltzmann transport, 4 runs (16 atoms, 46 bands): from 9 s (77 irreducible k-points) to 27 s (1,284 irreducible k-points) on 4 vCPUs (AMD EPYC), summing to 65 s.", "BoltzTraP2, band interpolation and Boltzmann transport (16 atoms, 46 bands, 3,625 irreducible k-points): 68 s on 32 vCPUs (AMD EPYC).", "Together these used 8.7 vCPU-hours."]}}